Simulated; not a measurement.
{"series": "A film of polar (Pca2₁) Hf₀.₅Zr₀.₅O₂ (001), 8 cation planes thick, at the polar bulk's lattice, between two like electrodes, with Al in place of all the outermost cations and 1/2 O removed for each outermost cation at the top face", "what_changes": "both electrodes", "about": "These values are gathered from the members' own records, and the series may have further members that aren't given here. A pair of members is compared in the methods that have both. The methods disagree on it if two put it in opposite orders, each by more than any stated margin, and it's otherwise too close to tell if one is within that margin. Signs are counted likewise. A percentage is null where the mean size is within the margin. Agreement between methods doesn't show that they're right.", "quantities": [{"quantity": "the electron barrier at the top electrode, with the polarisation pointing towards it, with HSE06's band edges, in eV", "methods_and_checks": ["Each is a shorted, periodic stack at 0 K, relaxed in r²SCAN+rVV10 in VASP from one domain, with interfaces that the learned potential PET-MAD proposed. The other methods are single points on that structure. The electrodes are strained onto the film, by amounts and in cells that can differ between members. An alloy is one ordered arrangement. A stack with an electrode of pure Fe, Co or Ni has collinear spin, and any other has no spin, even if it's magnetic. A barrier is the distance from the Fermi level to the film's band edge, extrapolated to its outermost cations along the straight line of the electrostatic potential at its middle's atoms, whose slope is the field. In a polar (001) fluorite that line is fitted with a tail from each face, which falls to 31% a plane, so its field is the one that the middle would have without the faces' distortions. The values with HSE06's edges are r²SCAN+rVV10's, moved by HSE06's shift of the edge in the film's bulk, so for one bulk their changes are r²SCAN+rVV10's own. These ideal interfaces miss our marks against measured ones, which are rough, oxidised and full of defects. Our 52 barriers with HSE06's edges are a mean of 0.6 eV (28%) off, counting three that we couldn't calculate as wholly wrong, and their changes between electrodes 0.47 eV (94%), with 71% of signs right. In GaN the Fermi level always came out too near the valence band, by up to 1.2 eV. In our own tests, HSE06 in the whole stack differed from its edges alone by a mean of 0.15 eV, and by up to 0.7 (25%). An electrode twice as thick moved two stacks' barriers by up to 0.07 eV (3%), and Quantum ESPRESSO matched VASP's PBEsol barriers to a mean of 0.01 eV (under 1%). Faces of nearly the same energy can have very different barriers, and the search can miss a lower one. Between HfO₂, Hf₀.₅Zr₀.₅O₂ and ZrO₂ on one electrode, beyond the usual shift between those films, 30% of the barriers differed by over 0.25 eV (14% of their mean), and the worst by 2.5 eV, which can reverse the change on switching. So such a difference may come from the face that was found, and not from the film or electrode."], "members": [{"member": "Mo(110)", "note": "Its cell has 79 Å², with an electrode strained by up to 3%. The film is reconstructed at both faces, which can move a barrier by several tenths of an eV.", "HSE06's edges on r²SCAN+rVV10's line-up": 1.43}, {"member": "Ti-ended TiN(111)", "note": "Its cell has 79 Å², with an electrode strained by up to 1%. The film is reconstructed at both faces, which can move a barrier by several tenths of an eV. It has doubts on spin. ", "HSE06's edges on r²SCAN+rVV10's line-up": 0.98}, {"member": "W(110)", "note": "Its cell has 79 Å², with an electrode strained by up to 2%. The film is reconstructed at both faces, which can move a barrier by several tenths of an eV.", "HSE06's edges on r²SCAN+rVV10's line-up": 2.04}]}, {"quantity": "the electron barrier at the top electrode, with the polarisation pointing towards it, in eV", "methods_and_checks": ["Each is a shorted, periodic stack at 0 K, relaxed in r²SCAN+rVV10 in VASP from one domain, with interfaces that the learned potential PET-MAD proposed. The other methods are single points on that structure. The electrodes are strained onto the film, by amounts and in cells that can differ between members. An alloy is one ordered arrangement. A stack with an electrode of pure Fe, Co or Ni has collinear spin, and any other has no spin, even if it's magnetic. A barrier is the distance from the Fermi level to the film's band edge, extrapolated to its outermost cations along the straight line of the electrostatic potential at its middle's atoms, whose slope is the field. In a polar (001) fluorite that line is fitted with a tail from each face, which falls to 31% a plane, so its field is the one that the middle would have without the faces' distortions. These ideal interfaces miss our marks against measured ones, which are rough, oxidised and full of defects. Our 52 barriers with HSE06's edges are a mean of 0.6 eV (28%) off, counting three that we couldn't calculate as wholly wrong, and their changes between electrodes 0.47 eV (94%), with 71% of signs right. In GaN the Fermi level always came out too near the valence band, by up to 1.2 eV. In our own tests, HSE06 in the whole stack differed from its edges alone by a mean of 0.15 eV, and by up to 0.7 (25%). An electrode twice as thick moved two stacks' barriers by up to 0.07 eV (3%), and Quantum ESPRESSO matched VASP's PBEsol barriers to a mean of 0.01 eV (under 1%). Faces of nearly the same energy can have very different barriers, and the search can miss a lower one. Between HfO₂, Hf₀.₅Zr₀.₅O₂ and ZrO₂ on one electrode, beyond the usual shift between those films, 30% of the barriers differed by over 0.25 eV (14% of their mean), and the worst by 2.5 eV, which can reverse the change on switching. So such a difference may come from the face that was found, and not from the film or electrode."], "members": [{"member": "Mo(110)", "note": "Its cell has 79 Å², with an electrode strained by up to 3%. The film is reconstructed at both faces, which can move a barrier by several tenths of an eV.", "r²SCAN+rVV10": 1.0, "PBEsol": 0.83, "LDA": 0.78, "RPBE": 0.91, "TASK": 1.21}, {"member": "Ti-ended TiN(111)", "note": "Its cell has 79 Å², with an electrode strained by up to 1%. The film is reconstructed at both faces, which can move a barrier by several tenths of an eV. It has doubts on spin. ", "r²SCAN+rVV10": 0.56, "PBEsol": 0.48, "LDA": 0.43, "RPBE": 0.51, "TASK": 0.66}, {"member": "W(110)", "note": "Its cell has 79 Å², with an electrode strained by up to 2%. The film is reconstructed at both faces, which can move a barrier by several tenths of an eV.", "r²SCAN+rVV10": 1.62, "PBEsol": 1.4, "LDA": 1.32, "RPBE": 1.48, "TASK": 1.89}], "agreement": {"margin": 0.05, "all methods": {"on_each_member's_sign": {"agree": 3, "disagree": 0}, "on_each_pair's_order": {"agree": 3, "disagree": 0}}, "PBEsol against r²SCAN+rVV10": {"on_each_member's_sign": {"agree": 3, "disagree": 0}, "on_each_pair's_order": {"agree": 3, "disagree": 0}, "mean_difference": -0.157, "mean_absolute_difference_as_percent_of_the_mean_size": 14.8, "mean_absolute_difference_in_changes_between_members_as_percent_of_their_mean_size": 13.2}, "LDA against r²SCAN+rVV10": {"on_each_member's_sign": {"agree": 3, "disagree": 0}, "on_each_pair's_order": {"agree": 3, "disagree": 0}, "mean_difference": -0.217, "mean_absolute_difference_as_percent_of_the_mean_size": 20.4, "mean_absolute_difference_in_changes_between_members_as_percent_of_their_mean_size": 16.0}, "RPBE against r²SCAN+rVV10": {"on_each_member's_sign": {"agree": 3, "disagree": 0}, "on_each_pair's_order": {"agree": 3, "disagree": 0}, "mean_difference": -0.0933, "mean_absolute_difference_as_percent_of_the_mean_size": 8.8, "mean_absolute_difference_in_changes_between_members_as_percent_of_their_mean_size": 8.5}, "TASK against r²SCAN+rVV10": {"on_each_member's_sign": {"agree": 3, "disagree": 0}, "on_each_pair's_order": {"agree": 3, "disagree": 0}, "mean_difference": 0.193, "mean_absolute_difference_as_percent_of_the_mean_size": 18.2, "mean_absolute_difference_in_changes_between_members_as_percent_of_their_mean_size": 16.0}}}, {"quantity": "the electron barrier at the top electrode, with the polarisation pointing away from it, with HSE06's band edges, in eV", "methods_and_checks": ["Each is a shorted, periodic stack at 0 K, relaxed in r²SCAN+rVV10 in VASP from one domain, with interfaces that the learned potential PET-MAD proposed. The other methods are single points on that structure. The electrodes are strained onto the film, by amounts and in cells that can differ between members. An alloy is one ordered arrangement. A stack with an electrode of pure Fe, Co or Ni has collinear spin, and any other has no spin, even if it's magnetic. A barrier is the distance from the Fermi level to the film's band edge, extrapolated to its outermost cations along the straight line of the electrostatic potential at its middle's atoms, whose slope is the field. In a polar (001) fluorite that line is fitted with a tail from each face, which falls to 31% a plane, so its field is the one that the middle would have without the faces' distortions. The values with HSE06's edges are r²SCAN+rVV10's, moved by HSE06's shift of the edge in the film's bulk, so for one bulk their changes are r²SCAN+rVV10's own. These ideal interfaces miss our marks against measured ones, which are rough, oxidised and full of defects. Our 52 barriers with HSE06's edges are a mean of 0.6 eV (28%) off, counting three that we couldn't calculate as wholly wrong, and their changes between electrodes 0.47 eV (94%), with 71% of signs right. In GaN the Fermi level always came out too near the valence band, by up to 1.2 eV. In our own tests, HSE06 in the whole stack differed from its edges alone by a mean of 0.15 eV, and by up to 0.7 (25%). An electrode twice as thick moved two stacks' barriers by up to 0.07 eV (3%), and Quantum ESPRESSO matched VASP's PBEsol barriers to a mean of 0.01 eV (under 1%). Faces of nearly the same energy can have very different barriers, and the search can miss a lower one. Between HfO₂, Hf₀.₅Zr₀.₅O₂ and ZrO₂ on one electrode, beyond the usual shift between those films, 30% of the barriers differed by over 0.25 eV (14% of their mean), and the worst by 2.5 eV, which can reverse the change on switching. So such a difference may come from the face that was found, and not from the film or electrode."], "members": [{"member": "Mo(110)", "note": "Its cell has 79 Å², with an electrode strained by up to 3%. The film is reconstructed at both faces, which can move a barrier by several tenths of an eV.", "HSE06's edges on r²SCAN+rVV10's line-up": 3.11}, {"member": "Ti-ended TiN(111)", "note": "Its cell has 79 Å², with an electrode strained by up to 1%. The film is reconstructed at both faces, which can move a barrier by several tenths of an eV. It has doubts on spin. ", "HSE06's edges on r²SCAN+rVV10's line-up": 1.94}, {"member": "W(110)", "note": "Its cell has 79 Å², with an electrode strained by up to 2%. The film is reconstructed at both faces, which can move a barrier by several tenths of an eV.", "HSE06's edges on r²SCAN+rVV10's line-up": 2.88}]}, {"quantity": "the electron barrier at the top electrode, with the polarisation pointing away from it, in eV", "methods_and_checks": ["Each is a shorted, periodic stack at 0 K, relaxed in r²SCAN+rVV10 in VASP from one domain, with interfaces that the learned potential PET-MAD proposed. The other methods are single points on that structure. The electrodes are strained onto the film, by amounts and in cells that can differ between members. An alloy is one ordered arrangement. A stack with an electrode of pure Fe, Co or Ni has collinear spin, and any other has no spin, even if it's magnetic. A barrier is the distance from the Fermi level to the film's band edge, extrapolated to its outermost cations along the straight line of the electrostatic potential at its middle's atoms, whose slope is the field. In a polar (001) fluorite that line is fitted with a tail from each face, which falls to 31% a plane, so its field is the one that the middle would have without the faces' distortions. These ideal interfaces miss our marks against measured ones, which are rough, oxidised and full of defects. Our 52 barriers with HSE06's edges are a mean of 0.6 eV (28%) off, counting three that we couldn't calculate as wholly wrong, and their changes between electrodes 0.47 eV (94%), with 71% of signs right. In GaN the Fermi level always came out too near the valence band, by up to 1.2 eV. In our own tests, HSE06 in the whole stack differed from its edges alone by a mean of 0.15 eV, and by up to 0.7 (25%). An electrode twice as thick moved two stacks' barriers by up to 0.07 eV (3%), and Quantum ESPRESSO matched VASP's PBEsol barriers to a mean of 0.01 eV (under 1%). Faces of nearly the same energy can have very different barriers, and the search can miss a lower one. Between HfO₂, Hf₀.₅Zr₀.₅O₂ and ZrO₂ on one electrode, beyond the usual shift between those films, 30% of the barriers differed by over 0.25 eV (14% of their mean), and the worst by 2.5 eV, which can reverse the change on switching. So such a difference may come from the face that was found, and not from the film or electrode."], "members": [{"member": "Mo(110)", "note": "Its cell has 79 Å², with an electrode strained by up to 3%. The film is reconstructed at both faces, which can move a barrier by several tenths of an eV.", "r²SCAN+rVV10": 2.68, "PBEsol": 2.4, "LDA": 2.32, "RPBE": 2.48, "TASK": 3.05}, {"member": "Ti-ended TiN(111)", "note": "Its cell has 79 Å², with an electrode strained by up to 1%. The film is reconstructed at both faces, which can move a barrier by several tenths of an eV. It has doubts on spin. ", "r²SCAN+rVV10": 1.52, "PBEsol": 1.35, "LDA": 1.3, "RPBE": 1.41, "TASK": 1.72}, {"member": "W(110)", "note": "Its cell has 79 Å², with an electrode strained by up to 2%. The film is reconstructed at both faces, which can move a barrier by several tenths of an eV.", "r²SCAN+rVV10": 2.45, "PBEsol": 2.15, "LDA": 2.06, "RPBE": 2.23, "TASK": 2.87}], "agreement": {"margin": 0.05, "all methods": {"on_each_member's_sign": {"agree": 3, "disagree": 0}, "on_each_pair's_order": {"agree": 3, "disagree": 0}}, "PBEsol against r²SCAN+rVV10": {"on_each_member's_sign": {"agree": 3, "disagree": 0}, "on_each_pair's_order": {"agree": 3, "disagree": 0}, "mean_difference": -0.25, "mean_absolute_difference_as_percent_of_the_mean_size": 11.3, "mean_absolute_difference_in_changes_between_members_as_percent_of_their_mean_size": 11.2}, "LDA against r²SCAN+rVV10": {"on_each_member's_sign": {"agree": 3, "disagree": 0}, "on_each_pair's_order": {"agree": 3, "disagree": 0}, "mean_difference": -0.323, "mean_absolute_difference_as_percent_of_the_mean_size": 14.6, "mean_absolute_difference_in_changes_between_members_as_percent_of_their_mean_size": 14.7}, "RPBE against r²SCAN+rVV10": {"on_each_member's_sign": {"agree": 3, "disagree": 0}, "on_each_pair's_order": {"agree": 3, "disagree": 0}, "mean_difference": -0.177, "mean_absolute_difference_as_percent_of_the_mean_size": 8.0, "mean_absolute_difference_in_changes_between_members_as_percent_of_their_mean_size": 9.5}, "TASK against r²SCAN+rVV10": {"on_each_member's_sign": {"agree": 3, "disagree": 0}, "on_each_pair's_order": {"agree": 3, "disagree": 0}, "mean_difference": 0.33, "mean_absolute_difference_as_percent_of_the_mean_size": 14.9, "mean_absolute_difference_in_changes_between_members_as_percent_of_their_mean_size": 19.0}}}, {"quantity": "the upward polarisation in the film's middle, as a share of the bulk's at the same strain, after relaxing from the upward state", "methods_and_checks": ["Each is a shorted, periodic stack at 0 K, relaxed in r²SCAN+rVV10 in VASP from one domain, with interfaces that the learned potential PET-MAD proposed. The other methods are single points on that structure. The electrodes are strained onto the film, by amounts and in cells that can differ between members. An alloy is one ordered arrangement. A stack with an electrode of pure Fe, Co or Ni has collinear spin, and any other has no spin, even if it's magnetic. The barriers' changes on switching also miss our mark. Eight are a mean of 0.7 eV (130%) from measured ones, which is worse than guessing no change. SrRuO₃'s screening length on BaTiO₃ is 2.1 and 3.4 times two measured ones. An electrode twice as thick moved two stacks' changes by 0.05 eV (14 and 10%). Faces of nearly the same energy can have very different barriers, and the search can miss a lower one. Between HfO₂, Hf₀.₅Zr₀.₅O₂ and ZrO₂ on one electrode, beyond the usual shift between those films, 30% of the barriers differed by over 0.25 eV (14% of their mean), and the worst by 2.5 eV, which can reverse the change on switching. So such a difference may come from the face that was found, and not from the film or electrode."], "members": [{"member": "Mo(110)", "note": "Its cell has 79 Å², with an electrode strained by up to 3%. The film is reconstructed at both faces, which can move a barrier by several tenths of an eV.", "r²SCAN+rVV10": 0.9}, {"member": "Ti-ended TiN(111)", "note": "Its cell has 79 Å², with an electrode strained by up to 1%. The film is reconstructed at both faces, which can move a barrier by several tenths of an eV. It has doubts on spin. ", "r²SCAN+rVV10": 0.93}, {"member": "W(110)", "note": "Its cell has 79 Å², with an electrode strained by up to 2%. The film is reconstructed at both faces, which can move a barrier by several tenths of an eV.", "r²SCAN+rVV10": 1.01}]}, {"quantity": "the downward polarisation in the film's middle, as a share of the bulk's at the same strain, after relaxing from the downward state", "methods_and_checks": ["Each is a shorted, periodic stack at 0 K, relaxed in r²SCAN+rVV10 in VASP from one domain, with interfaces that the learned potential PET-MAD proposed. The other methods are single points on that structure. The electrodes are strained onto the film, by amounts and in cells that can differ between members. An alloy is one ordered arrangement. A stack with an electrode of pure Fe, Co or Ni has collinear spin, and any other has no spin, even if it's magnetic. The barriers' changes on switching also miss our mark. Eight are a mean of 0.7 eV (130%) from measured ones, which is worse than guessing no change. SrRuO₃'s screening length on BaTiO₃ is 2.1 and 3.4 times two measured ones. An electrode twice as thick moved two stacks' changes by 0.05 eV (14 and 10%). Faces of nearly the same energy can have very different barriers, and the search can miss a lower one. Between HfO₂, Hf₀.₅Zr₀.₅O₂ and ZrO₂ on one electrode, beyond the usual shift between those films, 30% of the barriers differed by over 0.25 eV (14% of their mean), and the worst by 2.5 eV, which can reverse the change on switching. So such a difference may come from the face that was found, and not from the film or electrode."], "members": [{"member": "Mo(110)", "note": "Its cell has 79 Å², with an electrode strained by up to 3%. The film is reconstructed at both faces, which can move a barrier by several tenths of an eV.", "r²SCAN+rVV10": 0.77}, {"member": "Ti-ended TiN(111)", "note": "Its cell has 79 Å², with an electrode strained by up to 1%. The film is reconstructed at both faces, which can move a barrier by several tenths of an eV. It has doubts on spin. ", "r²SCAN+rVV10": 0.78}, {"member": "W(110)", "note": "Its cell has 79 Å², with an electrode strained by up to 2%. The film is reconstructed at both faces, which can move a barrier by several tenths of an eV.", "r²SCAN+rVV10": 0.93}]}, {"quantity": "the top electrode's electron barrier with the polarisation pointing away from it, less that with it pointing towards it, in eV", "methods_and_checks": ["Each is a shorted, periodic stack at 0 K, relaxed in r²SCAN+rVV10 in VASP from one domain, with interfaces that the learned potential PET-MAD proposed. The other methods are single points on that structure. The electrodes are strained onto the film, by amounts and in cells that can differ between members. An alloy is one ordered arrangement. A stack with an electrode of pure Fe, Co or Ni has collinear spin, and any other has no spin, even if it's magnetic. A barrier is the distance from the Fermi level to the film's band edge, extrapolated to its outermost cations along the straight line of the electrostatic potential at its middle's atoms, whose slope is the field. In a polar (001) fluorite that line is fitted with a tail from each face, which falls to 31% a plane, so its field is the one that the middle would have without the faces' distortions. A cubic electrode on a perovskite starts from one registry in both polarities, and otherwise each polarity has its own lowest interfaces. A change in their bonding can outweigh the imperfect screening, and reverse the sign. The barriers' changes on switching also miss our mark. Eight are a mean of 0.7 eV (130%) from measured ones, which is worse than guessing no change. SrRuO₃'s screening length on BaTiO₃ is 2.1 and 3.4 times two measured ones. An electrode twice as thick moved two stacks' changes by 0.05 eV (14 and 10%). Faces of nearly the same energy can have very different barriers, and the search can miss a lower one. Between HfO₂, Hf₀.₅Zr₀.₅O₂ and ZrO₂ on one electrode, beyond the usual shift between those films, 30% of the barriers differed by over 0.25 eV (14% of their mean), and the worst by 2.5 eV, which can reverse the change on switching. So such a difference may come from the face that was found, and not from the film or electrode."], "members": [{"member": "Mo(110)", "note": "Its cell has 79 Å², with an electrode strained by up to 3%. The film is reconstructed at both faces, which can move a barrier by several tenths of an eV.", "r²SCAN+rVV10": 1.68, "PBEsol": 1.57, "LDA": 1.55, "RPBE": 1.57, "TASK": 1.84}, {"member": "Ti-ended TiN(111)", "note": "Its cell has 79 Å², with an electrode strained by up to 1%. The film is reconstructed at both faces, which can move a barrier by several tenths of an eV. It has doubts on spin. ", "r²SCAN+rVV10": 0.96, "PBEsol": 0.88, "LDA": 0.88, "RPBE": 0.89, "TASK": 1.07}, {"member": "W(110)", "note": "Its cell has 79 Å², with an electrode strained by up to 2%. The film is reconstructed at both faces, which can move a barrier by several tenths of an eV.", "r²SCAN+rVV10": 0.83, "PBEsol": 0.75, "LDA": 0.73, "RPBE": 0.74, "TASK": 0.98}], "agreement": {"margin": 0.05, "all methods": {"on_each_member's_sign": {"agree": 3, "disagree": 0}, "on_each_pair's_order": {"agree": 3, "disagree": 0}}, "PBEsol against r²SCAN+rVV10": {"on_each_member's_sign": {"agree": 3, "disagree": 0}, "on_each_pair's_order": {"agree": 3, "disagree": 0}, "mean_difference": -0.09, "mean_absolute_difference_as_percent_of_the_mean_size": 7.8, "mean_absolute_difference_in_changes_between_members_as_percent_of_their_mean_size": 3.5}, "LDA against r²SCAN+rVV10": {"on_each_member's_sign": {"agree": 3, "disagree": 0}, "on_each_pair's_order": {"agree": 3, "disagree": 0}, "mean_difference": -0.103, "mean_absolute_difference_as_percent_of_the_mean_size": 8.9, "mean_absolute_difference_in_changes_between_members_as_percent_of_their_mean_size": 5.9}, "RPBE against r²SCAN+rVV10": {"on_each_member's_sign": {"agree": 3, "disagree": 0}, "on_each_pair's_order": {"agree": 3, "disagree": 0}, "mean_difference": -0.09, "mean_absolute_difference_as_percent_of_the_mean_size": 7.8, "mean_absolute_difference_in_changes_between_members_as_percent_of_their_mean_size": 4.7}, "TASK against r²SCAN+rVV10": {"on_each_member's_sign": {"agree": 3, "disagree": 0}, "on_each_pair's_order": {"agree": 3, "disagree": 0}, "mean_difference": 0.14, "mean_absolute_difference_as_percent_of_the_mean_size": 12.1, "mean_absolute_difference_in_changes_between_members_as_percent_of_their_mean_size": 5.9}}}, {"quantity": "the top electrode's effective screening length, in Å", "methods_and_checks": ["Each is a shorted, periodic stack at 0 K, relaxed in r²SCAN+rVV10 in VASP from one domain, with interfaces that the learned potential PET-MAD proposed. The other methods are single points on that structure. The electrodes are strained onto the film, by amounts and in cells that can differ between members. An alloy is one ordered arrangement. A stack with an electrode of pure Fe, Co or Ni has collinear spin, and any other has no spin, even if it's magnetic. A barrier is the distance from the Fermi level to the film's band edge, extrapolated to its outermost cations along the straight line of the electrostatic potential at its middle's atoms, whose slope is the field. In a polar (001) fluorite that line is fitted with a tail from each face, which falls to 31% a plane, so its field is the one that the middle would have without the faces' distortions. The effective screening length is ε₀ times the barrier's change on switching, over the displacement field's. A cubic electrode on a perovskite starts from one registry in both polarities, and otherwise each polarity has its own lowest interfaces. A change in their bonding can outweigh the imperfect screening, and reverse the sign. The barriers' changes on switching also miss our mark. Eight are a mean of 0.7 eV (130%) from measured ones, which is worse than guessing no change. SrRuO₃'s screening length on BaTiO₃ is 2.1 and 3.4 times two measured ones. An electrode twice as thick moved two stacks' changes by 0.05 eV (14 and 10%). Faces of nearly the same energy can have very different barriers, and the search can miss a lower one. Between HfO₂, Hf₀.₅Zr₀.₅O₂ and ZrO₂ on one electrode, beyond the usual shift between those films, 30% of the barriers differed by over 0.25 eV (14% of their mean), and the worst by 2.5 eV, which can reverse the change on switching. So such a difference may come from the face that was found, and not from the film or electrode."], "members": [{"member": "Mo(110)", "note": "Its cell has 79 Å², with an electrode strained by up to 3%. The film is reconstructed at both faces, which can move a barrier by several tenths of an eV.", "r²SCAN+rVV10": 0.171}, {"member": "Ti-ended TiN(111)", "note": "Its cell has 79 Å², with an electrode strained by up to 1%. The film is reconstructed at both faces, which can move a barrier by several tenths of an eV. It has doubts on spin. ", "r²SCAN+rVV10": 0.095}, {"member": "W(110)", "note": "Its cell has 79 Å², with an electrode strained by up to 2%. The film is reconstructed at both faces, which can move a barrier by several tenths of an eV.", "r²SCAN+rVV10": 0.07}]}, {"quantity": "the built-in voltage, as the top's electron barrier less the bottom's at no displacement field, in V", "methods_and_checks": ["Each is a shorted, periodic stack at 0 K, relaxed in r²SCAN+rVV10 in VASP from one domain, with interfaces that the learned potential PET-MAD proposed. The other methods are single points on that structure. The electrodes are strained onto the film, by amounts and in cells that can differ between members. An alloy is one ordered arrangement. A stack with an electrode of pure Fe, Co or Ni has collinear spin, and any other has no spin, even if it's magnetic. A barrier is the distance from the Fermi level to the film's band edge, extrapolated to its outermost cations along the straight line of the electrostatic potential at its middle's atoms, whose slope is the field. In a polar (001) fluorite that line is fitted with a tail from each face, which falls to 31% a plane, so its field is the one that the middle would have without the faces' distortions. The four built-in voltages that we checked against measurements were a mean of 1.3 V (about 190%) off, and two had the wrong sign. Faces of nearly the same energy can have very different barriers, and the search can miss a lower one. Between HfO₂, Hf₀.₅Zr₀.₅O₂ and ZrO₂ on one electrode, beyond the usual shift between those films, 30% of the barriers differed by over 0.25 eV (14% of their mean), and the worst by 2.5 eV, which can reverse the change on switching. So such a difference may come from the face that was found, and not from the film or electrode."], "members": [{"member": "Mo(110)", "note": "Its cell has 79 Å², with an electrode strained by up to 3%. The film is reconstructed at both faces, which can move a barrier by several tenths of an eV.", "r²SCAN+rVV10": 0.4, "PBEsol": 0.41, "LDA": 0.4, "RPBE": 0.43, "TASK": 0.39}, {"member": "Ti-ended TiN(111)", "note": "Its cell has 79 Å², with an electrode strained by up to 1%. The film is reconstructed at both faces, which can move a barrier by several tenths of an eV. It has doubts on spin. ", "r²SCAN+rVV10": 0.49, "PBEsol": 0.49, "LDA": 0.46, "RPBE": 0.5, "TASK": 0.47}, {"member": "W(110)", "note": "Its cell has 79 Å², with an electrode strained by up to 2%. The film is reconstructed at both faces, which can move a barrier by several tenths of an eV.", "r²SCAN+rVV10": 0.26, "PBEsol": 0.26, "LDA": 0.24, "RPBE": 0.27, "TASK": 0.26}], "agreement": {"margin": 0.05, "all methods": {"on_each_member's_sign": {"agree": 3, "disagree": 0}, "on_each_pair's_order": {"agree": 3, "disagree": 0}}, "PBEsol against r²SCAN+rVV10": {"on_each_member's_sign": {"agree": 3, "disagree": 0}, "on_each_pair's_order": {"agree": 3, "disagree": 0}, "mean_difference": 0.00333, "mean_absolute_difference_as_percent_of_the_mean_size": 0.9, "mean_absolute_difference_in_changes_between_members_as_percent_of_their_mean_size": 4.3}, "LDA against r²SCAN+rVV10": {"on_each_member's_sign": {"agree": 3, "disagree": 0}, "on_each_pair's_order": {"agree": 3, "disagree": 0}, "mean_difference": -0.0167, "mean_absolute_difference_as_percent_of_the_mean_size": 4.3, "mean_absolute_difference_in_changes_between_members_as_percent_of_their_mean_size": 13.0}, "RPBE against r²SCAN+rVV10": {"on_each_member's_sign": {"agree": 3, "disagree": 0}, "on_each_pair's_order": {"agree": 3, "disagree": 0}, "mean_difference": 0.0167, "mean_absolute_difference_as_percent_of_the_mean_size": 4.3, "mean_absolute_difference_in_changes_between_members_as_percent_of_their_mean_size": 8.7}, "TASK against r²SCAN+rVV10": {"on_each_member's_sign": {"agree": 3, "disagree": 0}, "on_each_pair's_order": {"agree": 3, "disagree": 0}, "mean_difference": -0.01, "mean_absolute_difference_as_percent_of_the_mean_size": 2.6, "mean_absolute_difference_in_changes_between_members_as_percent_of_their_mean_size": 8.7}}}, {"quantity": "the energy polarised upwards less downwards, in J/m²", "methods_and_checks": ["Each is a shorted, periodic stack at 0 K, relaxed in r²SCAN+rVV10 in VASP from one domain, with interfaces that the learned potential PET-MAD proposed. The other methods are single points on that structure. The electrodes are strained onto the film, by amounts and in cells that can differ between members. An alloy is one ordered arrangement. A stack with an electrode of pure Fe, Co or Ni has collinear spin, and any other has no spin, even if it's magnetic. These energies have no measured values to be checked against. Faces of nearly the same energy can have very different barriers, and the search can miss a lower one. Between HfO₂, Hf₀.₅Zr₀.₅O₂ and ZrO₂ on one electrode, beyond the usual shift between those films, 30% of the barriers differed by over 0.25 eV (14% of their mean), and the worst by 2.5 eV, which can reverse the change on switching. So such a difference may come from the face that was found, and not from the film or electrode."], "members": [{"member": "Mo(110)", "note": "Its cell has 79 Å², with an electrode strained by up to 3%. The film is reconstructed at both faces, which can move a barrier by several tenths of an eV.", "r²SCAN+rVV10": -0.37, "PBEsol": -0.42, "LDA": -0.42, "RPBE": -0.31}, {"member": "Ti-ended TiN(111)", "note": "Its cell has 79 Å², with an electrode strained by up to 1%. The film is reconstructed at both faces, which can move a barrier by several tenths of an eV. It has doubts on spin. ", "r²SCAN+rVV10": -0.5, "PBEsol": -0.47, "LDA": -0.43, "RPBE": -0.48}, {"member": "W(110)", "note": "Its cell has 79 Å², with an electrode strained by up to 2%. The film is reconstructed at both faces, which can move a barrier by several tenths of an eV.", "r²SCAN+rVV10": -0.42, "PBEsol": -0.4, "LDA": -0.44, "RPBE": -0.24}], "agreement": {"margin": 0.03, "all methods": {"on_each_member's_sign": {"agree": 3, "disagree": 0}, "on_each_pair's_order": {"agree": 0, "disagree": 1, "too_close_to_tell": 2}}, "PBEsol against r²SCAN+rVV10": {"on_each_member's_sign": {"agree": 3, "disagree": 0}, "on_each_pair's_order": {"agree": 2, "disagree": 0, "too_close_to_tell": 1}, "mean_difference": 0.0, "mean_absolute_difference_as_percent_of_the_mean_size": 7.8, "mean_absolute_difference_in_changes_between_members_as_percent_of_their_mean_size": 61.5}, "LDA against r²SCAN+rVV10": {"on_each_member's_sign": {"agree": 3, "disagree": 0}, "on_each_pair's_order": {"agree": 0, "disagree": 0, "too_close_to_tell": 3}, "mean_difference": 0.0, "mean_absolute_difference_as_percent_of_the_mean_size": 10.9, "mean_absolute_difference_in_changes_between_members_as_percent_of_their_mean_size": 92.3}, "RPBE against r²SCAN+rVV10": {"on_each_member's_sign": {"agree": 3, "disagree": 0}, "on_each_pair's_order": {"agree": 2, "disagree": 1}, "mean_difference": 0.0867, "mean_absolute_difference_as_percent_of_the_mean_size": 20.2, "mean_absolute_difference_in_changes_between_members_as_percent_of_their_mean_size": 123.1}}}]}